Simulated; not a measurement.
{"formula": "Ag2PuO4", "space_group": "P2/m", "property": "refractive index and optical absorption", "method": {"name": "r²SCAN by independent particles, moved to HSE06's gap, without excitons, local fields, phonons or spin–orbit coupling", "program": "dft", "known_error": "We have no test on magnets, and in our tests on 54 other crystals with direct gaps over 1.2 eV, it missed the refractive index measured below the gap by 3% on average."}, "notes": ["Spin–orbit coupling, which is left out, splits a partly filled f shell, and may change the gap and this spectrum markedly.", "The onsets share the error of HSE06's gap. We have no test on such magnets, and in our tests on four magnetic dioxides of actinides HSE06 missed the measured gap by 0.3 eV on average.", "Coordinates of k are in the reciprocal axes of the conventional cell.", "The remaining notes are on the crystal's structure and ground state.", "A partly filled 5f shell has several states in r²SCAN, and a calculation can end in one that is up to 0.1 eV per atom above the lowest, with another gap and another ranking of the magnetic orders. An order of the 5f electrons can distort a crystal far more here than it really does: in our tests it strained a cubic one by 3.5%.", "r²SCAN puts the filled 5f levels of plutonium too high and the empty ones too low, so the real gap may be much wider than r²SCAN's, as it was by 1.5 to 2 eV in our tests of three dioxides.", "r²SCAN can choose the wrong magnetic order, or give one to a crystal that really has none."], "caution": "Some of these results are doubtful; see the notes after them.", "values": {"refractive_index_at_long_wavelengths": 2.14, "electronic_permittivity": 4.6, "refractive_index_at_589_nm": 2.75, "refractive_index_at_589_nm_by_polarisation": {"at 19° from c": 2.18, "at 46° from a": 2.34, "along b": 3.54}, "birefringence_at_long_wavelengths": 0.222, "birefringence_at_589_nm": 1.363, "abbe_number": null, "onset_of_direct_absorption_at_1_per_μm_eV": 1.85, "onset_above_band_gap_eV": 0.02, "onset_of_direct_absorption_at_10_per_μm_eV": 2.11, "direct_absorption_at_589_nm_per_μm": 9.4, "efficiency_of_an_ideal_solar_cell_0.5_μm_thick_by_direct_absorption_percent": 25.3}, "structure": {"cell": {"a": 6.265, "b": 3.624, "c": 6.355, "beta": 116.74}, "sites": [["Ag", "1a", 0, 0, 0], ["Ag", "1g", 0.5, 0, 0.5], ["Pu", "1e", 0.5, 0.5, 0], ["O", "2m", 0.3724, 0, 0.1368], ["O", "2n", 0.2234, 0.5, 0.7441]], "relaxed_in": "r²SCAN", "starting_structure": "a calculated one from the Alexandria database"}, "ground_state": {"method": "r²SCAN", "program": "dft", "energy_above_hull_meV_per_atom": 63, "magnetic_order": "ferromagnetic", "kind_of_order_is_decided_in_this_method": false}, "notes_on_the_results": {"notes": ["Every transition is moved up by 1.07 eV, which makes the least direct gap 1.83 eV, as in HSE06. That is also its band gap.", "The transition across r²SCAN's least direct gap, at the zone-boundary point k = (0.5, 0.5, −0.5), is weak: its Kane energy 2|p|²/m is 0.18 eV, as a mean over polarisations. No transition at that point up to 3.0 eV higher has a mean Kane energy of 1 eV.", "Some polarisation reaches 1 per μm at 1.83 eV, and at 2.10 eV all of them do, a spread of 0.27 eV. The first polarisation lies at 27° from a and the last at 52° from c, 88° apart.", "Up to 9 eV, the mean ε₂, smoothed by 0.1 eV, has peaks of 2.9 at 2.3 eV, 1.7 at 3.8 eV and 4.6 at 7.6 eV.", "Light of 589 nm lies above the direct gap, so the index there is the real part of a complex one, which we haven't tested and which can change fast with the wavelength. The mean index doesn't rise from 656 nm to 486, where it is 2.50 and 1.93, so it has no Abbe number.", "Sunlight (AM1.5G) offers 18.8 mA/cm² above the band gap of 1.83 eV, of which a film 500 nm thick on a mirror, with no reflection at its front, absorbs 18.0. With only the radiative loss of a perfect absorber with that gap, a film's efficiency would be 25.3%. That is as uncertain as the absorption near the edge.", "The shift exceeds the gap that it corrects, so the strength of the absorption near the edge is uncertain. Where that absorption is strong, the index is uncertain too, even at long wavelengths. In a magnet one shift for all transitions is crude, and those within an ion's own shell, which colour many such crystals, are missing. With Pu, spin–orbit coupling could lower the edge by anything from almost nothing to about 1.2 eV, and no value from this spectrum is corrected for that. If p, d or f levels of Pu form a band edge, spin–orbit coupling mixes them, which can brighten a weak or forbidden transition, though not one that parity forbids, and can shrink the spread between polarisations. r²SCAN misplaces the f levels of Pu, so the transitions from or to them are unreliable.", "The remaining notes are on the crystal's structure and ground state.", "The crystal's relaxation began in space group Cmmm with 7 atoms in the primitive cell, and didn't keep that symmetry.", "The ground state's moments on plutonium are the spins alone, without the orbital moments that spin–orbit coupling brings. The real moments on plutonium, and their order, may be quite different, or they may vanish.", "The magnetic order is undecided, since the lowest states are too close to rank with confidence.", "The gap depends on the order: in r²SCAN and on the same k-points, another state, with opposed spins and no net moment, has a gap that is 0.06 eV wider."]}, "run_times": {"this_property": ["HSE06 single point with band energies, 2 runs (7 atoms, 60 k-points, bands at 7 k-points, spin-polarised): 2.6 to 3.4 min each on 16 vCPUs.", "PBEsol+U single point, 3 runs (7 atoms, 24 k-points, spin-polarised): 7 to 31 s each on 4 vCPUs (AMD EPYC), summing to 52 s.", "PBEsol+U search for the lowest filling of the orbitals (7 atoms, 24 k-points, spin-polarised, light settings): 42 s on 4 vCPUs (AMD EPYC).", "r²SCAN single point with independent-particle optics, 2 runs (7 atoms, 288 k-points, spin-polarised): 54 s (1 k-point for the optics, 23 empty bands) and 11 min (38 empty bands, k·p interpolation between the k-points) on 4 vCPUs (AMD EPYC).", "Together these used 2.5 vCPU-hours."]}}